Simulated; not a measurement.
{"formula": "Na2CaNpBr8", "space_group": "P2/m", "property": "magnetic ordering temperature, exchange couplings and magnons", "method": {"name": "r²SCAN+U (U = 1 eV on Np) fit to collinear orders' energies, with a classical Monte Carlo", "program": "The DFT code and UppASD 6.0.2", "known_error": "Our tests had too few crystals with such spins to give its error."}, "notes": ["These values belong to the calculated collinear order, which may well not be the real one, and another order would have others.", "The couplings are from the energies of collinear orders, with the relaxed crystal held. 14 runs were made, in cells of up to 24 atoms. The k-meshes have 12 to 18 points.", "The Curie–Weiss temperature is much rougher than an ordering temperature, and can have the wrong sign where couplings compete.", "With the same couplings, quantum spins S would have mean-field and Curie–Weiss temperatures (S + 1)/S times as large as these classical ones.", "With a U the couplings and magnons may still be too strong. Classical spins order too low, which can hide that in the temperature.", "The remaining notes are on the crystal's structure and ground state.", "The ground state's moments on neptunium are the spins alone, without the orbital moments that spin–orbit coupling brings. The real moments on neptunium, and their order, may be quite different, or they may vanish.", "r²SCAN+U can choose the wrong magnetic order, or give one to a crystal that really has none."], "caution": "Some of these results are doubtful; see the notes after them.", "structure": {"cell": {"a": 6.635, "b": 8.666, "c": 6.998, "beta": 93.1}, "sites": [["Na", "2i", 0, 0.2366, 0], ["Ca", "1g", 0.5, 0, 0.5], ["Np", "1h", 0.5, 0.5, 0.5], ["Br", "2m", 0.2389, 0, 0.1751], ["Br", "2n", 0.2444, 0.5, 0.1752], ["Br", "4o", 0.2712, 0.2656, 0.6546]], "relaxed_in": "r²SCAN+U (U = 1 eV on Np)", "starting_structure": "a calculated one from the Alexandria database"}, "values": {"neel_temperature_K": null}, "ground_state": {"method": "r²SCAN+U", "program": "dft", "energy_above_hull_meV_per_atom": 28, "magnetic_order": "antiferromagnetic", "kind_of_order_is_decided_in_this_method": false}, "notes_on_the_results": {"notes": ["Because of the f moments of Np, none of the figures below is given as a value.", "They are fitted to E = −Σ J e·e over pairs of unit vectors, so a positive J favours parallel spins. There are 4 couplings, out to 9.4 Å, which take in those of longer bonds. The fit misses the energies by 0.01 meV per spin, where those energies span 0.42 meV per spin. The spins are Np 3.0 μB, by the orders' net moments. Spin–orbit coupling is left out, and the functional describes the f moments of Np badly, so what follows may be far from the truth.", "The chief couplings in meV, each with the first atom's number of such neighbours and how their spins lie: Np–Np −0.04 (2 at 6.64 Å, opposed), −0.03 (2 at 7.00 Å, parallel), −0.02 (2 at 8.67 Å, opposed), −0.15 (2 at 9.38 Å, opposed).", "All of one atom's couplings add up to: Np +0.36 meV. In such a sum each counts as positive where it favours this order. In the model, parallel spins lie 0.41 meV per spin above this order, with the structure held.", "In the model this order is stable against every small turn, so no spiral, canting or other order lies lower.", "In a classical Monte Carlo (UppASD) it orders at 0.63 K, against 1.4 K in mean field. In one direction the order has next to no stiffness, so the Monte Carlo's figure depends much on the shape of the sample that was simulated, and isn't given as a value. The Curie–Weiss temperature is −1.8 K for these classical spins.", "Magnons, by UppASD's linear spin-wave theory without anisotropy: their band is 0.28 meV wide, and long waves travel at 0.34 km/s in the fastest direction and 0.03 in the slowest. But the long waves depend too much on distant couplings for that to be given as a value.", "The remaining notes are on the crystal's structure and ground state.", "The magnetic order is undecided, since the lowest states are too close to rank with confidence."]}, "run_times": {"this_property": ["r²SCAN+U single point, 8 runs (24 atoms, spin-polarised): from 28 s (18 k-points) to 78 s (16 k-points) on 16 vCPUs (Intel Xeon), summing to 6.8 min.", "r²SCAN+U single point, 6 runs (24 atoms, 12 k-points, spin-polarised): 81 s to 2.1 min each on 4 vCPUs (Intel Xeon), summing to 11 min.", "UppASD, classical Heisenberg Monte Carlo temperature scan with the model's ground state and spin waves (2 spins and 8 couplings per cell, supercells of some thousands of spins): 18 s on 16 vCPUs (AMD EPYC).", "Together these used 2.6 vCPU-hours."]}}